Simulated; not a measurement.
{"step": "AlH2(acac)* → AlH2* + acac*", "abbreviations": {"acac": "acetylacetonate, C5H7O2"}, "face": "RuAl(100)", "about": "Part of a network of reactions for the thermal atomic layer deposition of RuAl on itself. The slab was cut from the crystal at rev-vdW-DF2's lattice (a = 2.993 Å), and is 8.8 Å thick, with its lowest 57% of atoms held and Al outermost. In rev-vdW-DF2 it had the lowest surface energy of 8 endings of 5 low-index faces that aren't polar, each in its smallest cell, at chemical potentials midway between those of the film's equilibria with its two neighbouring solids. In rev-vdW-DF2's tests of this slab with Cl, CO and an adatom, a finer k-mesh than the energies' moved an energy of adsorption by up to 0.02 eV (0.9%), a wider cell (where the site was the same) by 0.02 eV (0.9%), and more held layers by 0.02 eV (1.2%), where the percentages are of those energies' mean size.", "method": "Plane-wave PAW DFT in our DFT code. rev-vdW-DF2 made the structures and vibrations, from starts that learned potentials proposed, and r²SCAN+rVV10, optB88-vdW and RPBE are single points on those structures. optB88-vdW is close kin to rev-vdW-DF2, so their agreement shows little, and RPBE has no dispersion, so it binds large fragments too weakly. A star marks what is adsorbed. Each fragment is alone in its cell on a clean face, where a film that grows is crowded and rough. Energies are electronic, with no zero-point energy unless they say so. The slab is Al48Ru36, with its lowest 48 atoms held, in a cell of 1.07 nm² by 27.5 Å, with a dipole correction. Its k-mesh is 2×2 shifted for structures and 3×3 for energies, which are extrapolated from a Gaussian smearing of 0.2 eV. Each energy had a search for lower electronic states. rev-vdW-DF2's also tested for a magnet, and the other methods have spin only where it found one. Wavenumbers are with the slab held still, so by the reduced mass the stretch of a bond to one of its atoms is too low, by up to about half where that atom is much the lighter. Reactants and products are each at their lowest found, and apart, from runs that aren't among those timed here. Free molecules and solids were relaxed in rev-vdW-DF2 too, in cells and meshes of their own, and each method has one cutoff for them and the slab. Atoms count as bonded within 1.22 times the sum of their covalent radii plus 0.1 Å, and hollows of different stacking aren't told apart.", "search": "The learned potential PET-MAD began 32 scans, and refined the lowest, which it also tried at 24 other places. Another learned potential climbed from 32 copies of the lowest tops. DFT tried 3 of the lowest paths, and a lower one may exist. Moves between sites and conformers are taken to be faster than the step. One calculator jumped between all these structures, which is the likely cause of any warning on its trajectory's energy.", "known_errors": ["Against 15 barriers of small molecules on Ru, Rh, Ir and NiAl, derived from measurements (three are those of functionals that match molecular beams, one of them RPBE), the mean absolute error was 0.41 eV (46% of the mean size) in rev-vdW-DF2, 0.50 (55%) in r²SCAN+rVV10, 0.35 (39%) in optB88-vdW and 0.16 (18%) in RPBE. On average rev-vdW-DF2 put the 7 from the gas 0.56 eV (77%) too low, the 5 splittings on the surface 0.29 eV (31%) too low and the 3 recombinations 0.28 eV (22%) too high. In rev-vdW-DF2, 29 differences between them of over 0.2 eV (0.87 on average) were 58% off, and 86% had the right sign. So rev-vdW-DF2 missed our pass mark (0.2 eV and 25%, with differences under 50% off and 85% right in sign). RPBE met it. Trends between faces are barely tested. No measured case had a halogen, a precursor or a large ligand, or was on Mo or a silicide.", "In all 26 whole reactions that were checked against tabulated enthalpies (of metal halides, carbonyls and RuO₄), all four methods put the way from the gaseous precursor to the film too far uphill, by a mean 1.6 to 1.9 eV a molecule (47% to 57% of the mean size). Their spread doesn't show this error, and how it's shared among the steps is unknown.", "A random 162 steps were searched again on PET-MAD alone, about three times as hard and from another seed. In rev-vdW-DF2 its top was over 0.1 eV lower (about 14% of a typical barrier) in 24, and that much higher in 11. Only 10 of the lower ones were converged saddles that lead to the products, and those were at most 0.5 eV lower.", "As a test of the program alone, VASP made r²SCAN+rVV10 single points on the same structures for 1099 steps of smaller fragments without spin. Its barriers differed from our DFT code's by a mean 0.004 eV (0.6% of their mean size), and by at most 0.03."], "outcome": "The top is a saddle that was converged on DFT's forces, with a negative curvature along its mode. DFT relaxations from its two sides gave the structures before and after it. Those could stop at 0.05 eV/Å, so either may be a shelf and no true minimum.", "top_above_the_reactants_eV": {"rev-vdW-DF2": 1.56, "r²SCAN+rVV10": 1.77, "optB88-vdW": 1.51, "RPBE": 1.11, "range": "0.66 eV, 44% of their mean size (0.26 eV without RPBE)"}, "top_above_the_free_molecule_eV": {"rev-vdW-DF2": -1.37, "r²SCAN+rVV10": -1.29, "optB88-vdW": -1.49, "RPBE": -0.33, "range": "1.16 eV, 104% of their mean size (0.20 eV without RPBE)", "signs": "agree"}, "reaction_energy_eV": {"rev-vdW-DF2": 1.06, "r²SCAN+rVV10": 1.45, "optB88-vdW": 1.04, "RPBE": 0.77, "range": "0.68 eV, 63% of their mean size (0.41 eV without RPBE)", "signs": "agree"}, "rates": {"about": "By transition-state theory, at kT/h over the highest in free energy of the top and the two sides, with no tunnelling, diffusion or count of equivalent paths. Where two fragments meet, a constant is per site, and is to be multiplied by both coverages. The adsorbate's atoms vibrate harmonically on a rigid slab, with imaginary modes and those under 50 cm⁻¹ raised to that, which understates the entropy of what is loosely bound.", "°C": [200, 300, 400], "forward": {"rev-vdW-DF2_zero_point_change_to_the_top_eV": -0.04, "rev-vdW-DF2_prefactor_over_the_top_at_300_°C_per_s": "9.0e+14", "log10_rate_constant_per_s": {"rev-vdW-DF2": [-1.4, 1.6, 3.7], "r²SCAN+rVV10": [-3.6, -0.2, 2.1], "optB88-vdW": [-0.9, 2.0, 4.0], "RPBE": [3.4, 5.6, 7.1], "range": [7.0, 5.8, 5.0], "range_without_RPBE": [2.7, 2.2, 1.9]}}, "backward": {"rev-vdW-DF2_zero_point_change_to_the_top_eV": 0.0, "rev-vdW-DF2_prefactor_over_the_top_at_300_°C_per_s": "1.0e+14", "log10_rate_constant_per_s": {"rev-vdW-DF2": [8.6, 9.6, 10.4], "r²SCAN+rVV10": [10.5, 11.2, 11.7], "optB88-vdW": [8.9, 9.9, 10.6], "RPBE": [10.4, 11.1, 11.6], "range": [1.9, 1.6, 1.3], "range_without_RPBE": [1.9, 1.6, 1.3]}}, "from_the_gas": {"about": "Of an ideal gas that is trapped at every collision, and then either leaves or takes this step, on 15 sites a nm².", "collisions_per_site_and_s_at_10_Pa": [7100.0, 6500.0, 6000.0], "log10_chance_per_collision": {"rev-vdW-DF2": [0.0, 0.0, 0.0], "r²SCAN+rVV10": [0.0, 0.0, 0.0], "optB88-vdW": [0.0, 0.0, 0.0], "RPBE": [-2.1, -2.6, -2.9], "range": [2.1, 2.6, 2.9], "range_without_RPBE": [0.0, 0.0, 0.0]}}}, "in_rev-vdW-DF2": {"apart": {"AlH2(acac)*": "Al to 4 Al and 1 Ru; C to 1 Al; O to 1 Al (×2); H to 1 Al (×2)", "AlH2*": "Al to 4 Al and 1 Ru; H to 1 Al (×2)", "acac*": "O to 1 Al (×2); C to 1 Al (×2)"}, "along_the_path": {"before": {"eV_against_the_top_on_the_structures_mesh": -0.14, "parting_Al1–C8_Å": 2.28, "bonded": "Al to 2 Al; O to 1 Al (×2); H to 1 Al"}, "top": {"eV_against_the_top_on_the_structures_mesh": 0.0, "parting_Al1–C8_Å": 2.96, "bonded": "Al to 2 Al; O to 1 Al (×2); H to 1 Al"}, "after": {"eV_against_the_top_on_the_structures_mesh": -0.51, "parting_Al1–C8_Å": 3.94, "bonded": "Al to 4 Al and 1 Ru; O to 1 Al (×2); H to 1 Al (×2)"}}, "at_the_top": {"bonds_to_the_slab_Å": {"Al1–Al(s)": [2.53, 2.76], "O7–Al(s)": [1.82], "O15–Al(s)": [1.82], "H17–Al(s)": [1.75]}, "own_bonds_Å": {"C2–C6": 1.5, "C6–O7": 1.29, "C6–C8": 1.41, "C8–C10": 1.42, "C10–C11": 1.5, "C10–O15": 1.29, "Al1–H16": 1.62, "Al1–H17": 1.72}, "bader_charge_e": -1.92, "bader_charges_e": {"Al1": 0.87, "C2": 0.02, "C6": 0.74, "O7": -1.36, "C8": -0.1, "C10": 0.73, "C11": 0.01, "O15": -1.36}, "work_function_eV": {"clean": 3.36, "with_it": 3.34}, "largest_move_of_a_slab_atom_Å": 0.19, "wavenumbers_cm-1": "90i 56 61 68 97 129 147 172 175 180 204 236 241 279 307 366 414 418 486 511 587 621 647 791 913 928 984 1000 1007 1016 1184 1210 1241 1337 1341 1375 1402 1412 1416 1422 1433 1469 1493 1746 2916 2921 2974 2975 3036 3043 3088", "structure_Å": "Al1 0.00 0.00 2.12; C2 0.69 -3.87 3.96; H3 0.78 -3.33 4.92; H4 0.57 -4.94 4.15; H5 1.63 -3.75 3.39; C6 -0.45 -3.37 3.12; O7 -0.62 -4.01 2.01; C8 -1.22 -2.28 3.56; H9 -0.93 -1.83 4.51; C10 -2.43 -1.79 3.00; C11 -3.21 -0.72 3.71; H12 -3.59 0.00 2.97; H13 -4.08 -1.18 4.20; H14 -2.61 -0.19 4.47; O15 -3.02 -2.34 1.99; H16 0.81 0.75 3.30; H17 0.97 -1.39 1.83; Al(s) -1.52 0.14 0.11; Al(s) 1.01 -1.55 0.08; Al(s) -0.66 -3.98 0.19; Al(s) -3.12 -2.34 0.17"}}, "notes": ["No barrier was sought between the gas and its adsorbed state."], "run_times": ["a search for a fragment's poses with the learned potential PET-MAD (101 atoms): 1,088 s on 16 vCPUs (AMD EPYC).", "a search for a step's saddles with the learned potential PET-MAD (101 atoms): 2,345 s on 16 vCPUs (AMD EPYC).", "rev-vdW-DF2 search for a saddle and its ends in our DFT code, with the learned potential PET-MAD choosing the steps, 2 runs (101 atoms): 522 to 2,650 s each on 16 vCPUs (AMD EPYC).", "rev-vdW-DF2 relaxation of a slab in our DFT code (84 atoms): 28 s on 16 vCPUs (AMD EPYC).", "rev-vdW-DF2 single point on a slab in our DFT code, with a search for lower electronic states, 3 runs (84 to 101 atoms): 16 to 499 s each on 16 vCPUs (AMD EPYC, Intel Xeon).", "r²SCAN+rVV10 single point on a slab in our DFT code, with a search for lower electronic states, 2 runs (84 to 101 atoms): 105 to 187 s each on 16 vCPUs (AMD EPYC).", "optB88-vdW single point on a slab in our DFT code, with a search for lower electronic states, 2 runs (84 to 101 atoms): 30 to 50 s each on 16 vCPUs (AMD EPYC).", "RPBE single point on a slab in our DFT code, with a search for lower electronic states, 2 runs (84 to 101 atoms): 25 to 68 s each on 16 vCPUs (AMD EPYC).", "searches for saddles and their ends with a learned potential, and not DFT (101 atoms): 20 s on one shared H100.", "rev-vdW-DF2 force constants of an adsorbate by finite differences in our DFT code, 3 runs (101 atoms): 443 to 614 s each on 16 vCPUs (AMD EPYC)."]}